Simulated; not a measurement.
{"material": "amorphous SiO₂/largely crystalline HfO₂ with an oxide layer of 50% Ba and 50% Th", "family": "dipole layers between amorphous silica and largely crystalline hafnia", "design": {"dopant": "Ba", "codopant": "Th", "share": 50}, "added_cations_1e14_per_cm2": {"Ba": 3.63, "Th": 3.63}, "method": "Learned potentials made this structure. NEP89 quenched the two films, and PET-MAD relaxed them, and then, with every mass set to 25 u, melted the middle of the stack at 5000 K, held it at 3200 K for 4.5 ps, cooled it to 1400 K in 9 ps and then to 100 K, and relaxed it. r²SCAN at 500 eV (PAW, Γ point, dipole correction) then relaxed it for up to 12 steps, towards 0.12 eV/Å. Atoms tagged 0 stayed where the potentials put them, and those tagged 2 moved as one body. The undoped stacks' and crystalline oxides' values were calculated beforehand in the DFT code, with the same PAW files. A threshold shift is the vacuum step of a blank, which is the same stack with a layer of HfO₂, less this stack's.", "check_against_measurements": "This method missed its check: for six elements, differences between mean shifts were 0.32 V off, where 0.25 was allowed and predicting no change gives 0.44. That supports a large change's direction, and not its size. The other quantities are unchecked. No measured shift was compared for Ba. No measured shift was compared for Th.", "limits": "There is no silicon channel, gate metal or fixed charge, and the layer was put at the interface by hand. The potentials have no explicit long-range electrostatics. PET-MAD's energies favour large dipoles more than r²SCAN's do, so it probably exaggerates differences between layers. The slab's free faces can set its gap. The melt's height is fixed by an assumed volume for each oxide, which the added thickness mostly repeats.", "note": "This is one small glass. Its step scatters from glass to glass by 0.6 to 1.2 V, depending on the layer, so only the mean of many is a prediction. A state's shares are as the DFT code divides it among the atoms, and another division would give other shares.", "zero_of_the_shifts": "The blank only adds HfO₂ to HfO₂, which should shift nothing, yet its vacuum step lies 0.26 ± 0.05 V from that of the stack with no layer, for an unknown cause. So the zero of these shifts is unsure by about that much, and those from the blank were mostly more negative than the measured ones.", "threshold_shift_of_all_cells_V": {"mean": -1.018, "standard_error": 0.074, "cells": 128, "mean_from_the_stack_with_no_layer": -0.753}, "r2SCAN": {"vacuum_step_hafnia_less_silica_eV": -1.62, "slab_gap_eV": 3.98, "highest_filled_state_shares": {"O": 0.95, "Si": 0.0, "Hf": 0.02, "Th": 0.02, "Ba": 0.01}, "lowest_empty_state_shares": {"O": 0.41, "Si": 0.0, "Hf": 0.59, "Th": 0.0, "Ba": 0.0}, "threshold_shift_V": 0.593, "largest_force_left_eV_per_angstrom": 0.057, "dopants": {"Ba": {"effective_coordination_number": 6.53, "oxygen_bond_angstrom": 2.779, "share_of_its_oxygens_on_Si": 0.57, "share_of_its_oxygens_on_Hf": 0.48}, "Th": {"effective_coordination_number": 6.03, "oxygen_bond_angstrom": 2.372, "share_of_its_oxygens_on_Si": 0.43, "share_of_its_oxygens_on_Hf": 0.61}}, "Si_O_Si_bridges": 42, "oxygens_on_one_Si": 12, "O_O_bonds": 0}, "structure_from_the_learned_potentials": {"cell_angstrom": [10.5, 10.5, 30.0], "elements": "O Si O Si O O O O O O Si O Si O O O O Si O Si O O O Si O O Si O O O O Si Si Si O O Si O Si O O O O O O O Si Si Si O Si O Si Si O Si O O O O Si O Si Si O O O O O O Si O O Hf O O O O O O O Hf O O Hf O O Hf Hf Hf Hf O O O O O Hf O O O O O Hf O Hf Hf Hf O Hf O Hf Hf O O O Hf O Hf Hf O O O O Hf O O O O O O Hf O O Hf O O Hf O O Hf Hf O O O O Th Ba O Th O O O O O O O O O Ba Ba Th O Ba Th", "tags": "10001100010110110101101110011001111100011100111000100111100001000000010011211212221112221112221121211221212112211211211221221222211222112112221111111111111111111111", "positions_angstrom": [[1.597, 3.78, 9.766], [8.499, 0.38, 6.516], [6.005, 5.307, 8.108], [9.253, 5.872, 7.051], [0.115, 3.136, 15.966], [6.916, 3.427, 9.958], [2.183, 1.842, 8.297], [8.112, 10.235, 7.959], [0.698, 2.908, 6.376], [6.702, 8.713, 9.033], [9.8, 2.844, 7.223], [7.111, 6.514, 10.229], [1.042, 2.272, 9.364], [5.594, 0.103, 7.489], [2.815, 4.017, 12.093], [9.544, 8.863, 13.003], [1.512, 9.627, 7.965], [7.934, 7.657, 9.344], [10.091, 1.973, 8.56], [8.965, 7.814, 11.908], [4.33, 4.051, 9.794], [7.318, 10.379, 5.504], [6.5, 0.791, 9.947], [2.93, 4.394, 10.538], [7.08, 8.276, 15.611], [7.854, 5.862, 6.218], [1.434, 7.113, 6.202], [7.617, 3.105, 14.664], [2.78, 8.499, 9.933], [1.994, 0.681, 5.936], [9.397, 4.352, 7.589], [2.073, 8.329, 13.964], [10.109, 1.96, 11.803], [7.001, 2.022, 10.874], [9.849, 6.477, 11.941], [4.887, 7.738, 11.254], [5.011, 2.874, 6.301], [5.503, 6.865, 6.0], [4.252, 7.87, 6.008], [8.91, 8.432, 10.415], [2.522, 7.695, 12.499], [0.764, 1.482, 10.751], [9.069, 6.907, 8.314], [4.816, 9.271, 5.292], [3.19, 8.352, 15.081], [2.791, 6.033, 10.552], [6.2, 6.838, 11.6], [2.5, 8.381, 8.357], [2.096, 2.129, 6.692], [8.59, 2.023, 6.493], [3.302, 7.483, 11.074], [5.71, 4.23, 5.72], [5.738, 3.947, 8.984], [1.4, 4.099, 16.21], [0.777, 7.456, 19.951], [10.28, 10.086, 13.79], [8.622, 1.935, 11.136], [1.685, 7.072, 7.821], [0.053, 6.23, 6.083], [9.991, 10.393, 6.21], [1.025, 9.971, 6.435], [7.428, 7.555, 12.475], [6.66, 10.376, 8.671], [6.28, 5.552, 6.507], [3.852, 8.416, 7.475], [5.303, 1.534, 5.419], [3.381, 3.003, 6.267], [5.571, 2.79, 7.845], [1.128, 8.597, 5.607], [9.675, 10.031, 15.273], [5.718, 0.02, 5.866], [2.946, 6.941, 5.516], [0.84, 2.227, 19.687], [6.415, 7.251, 17.205], [6.439, 9.228, 22.888], [6.101, 8.055, 19.248], [3.195, 3.139, 19.871], [6.436, 3.981, 22.889], [3.133, 0.408, 18.704], [8.189, 3.655, 24.7], [8.188, 8.907, 24.701], [4.686, 5.096, 23.182], [7.743, 5.796, 16.289], [1.2, 0.07, 21.089], [9.919, 0.986, 20.531], [9.937, 9.23, 22.884], [1.195, 1.213, 24.647], [8.187, 10.344, 23.174], [1.431, 4.089, 19.087], [2.764, 1.282, 20.434], [8.717, 4.072, 15.843], [9.94, 1.255, 22.693], [4.689, 1.213, 24.647], [2.935, 3.982, 22.89], [0.943, 7.271, 14.459], [1.394, 9.807, 13.797], [4.689, 10.343, 23.175], [4.684, 0.268, 20.93], [1.186, 3.653, 24.708], [0.738, 8.416, 17.245], [8.082, 5.182, 21.081], [6.438, 6.506, 22.698], [2.937, 7.759, 24.279], [8.137, 3.036, 17.518], [2.937, 2.506, 24.274], [7.971, 3.907, 19.25], [9.938, 2.509, 24.275], [3.308, 8.16, 19.368], [9.947, 8.54, 18.785], [1.183, 8.906, 24.701], [1.188, 5.094, 23.182], [9.936, 6.139, 20.67], [9.92, 4.712, 19.216], [2.94, 1.259, 22.687], [6.691, 5.517, 18.827], [2.872, 6.653, 20.539], [4.683, 3.653, 24.703], [6.628, 6.652, 20.51], [4.722, 9.607, 18.906], [9.941, 3.978, 22.888], [8.181, 1.216, 24.645], [8.462, 2.383, 20.445], [1.194, 6.466, 24.651], [1.186, 10.346, 23.174], [8.627, 7.566, 20.223], [2.942, 6.509, 22.695], [2.936, 9.234, 22.892], [9.937, 6.505, 22.697], [8.19, 6.465, 24.653], [9.666, 5.334, 14.481], [6.619, 1.222, 20.504], [6.436, 1.256, 22.689], [4.689, 8.903, 24.701], [6.439, 7.757, 24.279], [2.899, 5.555, 18.879], [6.311, 0.37, 18.748], [9.938, 7.761, 24.277], [4.725, 5.898, 20.964], [1.327, 5.171, 21.025], [6.436, 2.508, 24.272], [8.19, 5.095, 23.18], [4.688, 6.463, 24.657], [6.12, 3.019, 19.712], [9.854, 10.493, 18.794], [10.064, 0.988, 13.076], [2.806, 7.291, 17.047], [1.121, 0.714, 16.894], [8.532, 7.884, 17.625], [4.687, 3.913, 18.069], [8.166, 10.468, 21.082], [2.218, 4.478, 14.874], [10.42, 3.448, 12.316], [1.041, 5.403, 17.114], [5.72, 5.539, 12.365], [5.114, 2.702, 16.457], [6.195, 2.235, 12.199], [4.758, 6.035, 16.876], [2.298, 3.26, 17.332], [4.795, 3.59, 13.863], [7.031, 0.867, 16.209], [1.003, 5.297, 13.065], [4.796, 8.738, 17.145], [8.008, 4.458, 12.432], [9.145, 7.556, 15.468]]}, "structure_after_r2SCAN": {"cell_angstrom": [10.5, 10.5, 30.0], "elements": "O Si O Si O O O O O O Si O Si O O O O Si O Si O O O Si O O Si O O O O Si Si Si O O Si O Si O O O O O O O Si Si Si O Si O Si Si O Si O O O O Si O Si Si O O O O O O Si O O Hf O O O O O O O Hf O O Hf O O Hf Hf Hf Hf O O O O O Hf O O O O O Hf O Hf Hf Hf O Hf O Hf Hf O O O Hf O Hf Hf O O O O Hf O O O O O O Hf O O Hf O O Hf O O Hf Hf O O O O Th Ba O Th O O O O O O O O O Ba Ba Th O Ba Th", "tags": "10001100010110110101101110011001111100011100111000100111100001000000010011211212221112221112221121211221212112211211211221221222211222112112221111111111111111111111", "positions_angstrom": [[1.603, 3.762, 9.792], [8.499, 0.38, 6.516], [6.005, 5.307, 8.108], [9.253, 5.872, 7.051], [0.302, 3.044, 16.069], [6.923, 3.425, 9.956], [2.183, 1.842, 8.297], [8.112, 10.235, 7.959], [0.698, 2.908, 6.376], [6.742, 8.717, 9.064], [9.8, 2.844, 7.223], [7.158, 6.487, 10.238], [1.043, 2.261, 9.369], [5.594, 0.103, 7.489], [2.886, 3.966, 12.098], [9.611, 8.794, 13.069], [1.512, 9.627, 7.965], [7.966, 7.651, 9.374], [10.091, 1.973, 8.56], [9.025, 7.764, 11.952], [4.332, 4.047, 9.775], [7.318, 10.379, 5.504], [6.515, 0.796, 9.947], [2.952, 4.367, 10.547], [7.339, 8.211, 15.787], [7.854, 5.862, 6.218], [1.434, 7.113, 6.202], [7.787, 2.997, 14.68], [2.796, 8.465, 9.935], [1.994, 0.681, 5.936], [9.397, 4.352, 7.589], [2.223, 8.262, 14.011], [10.143, 1.9, 11.819], [7.029, 2.025, 10.874], [9.91, 6.425, 12.01], [4.946, 7.694, 11.212], [5.011, 2.874, 6.301], [5.503, 6.865, 6.0], [4.252, 7.87, 6.008], [8.962, 8.387, 10.458], [2.668, 7.668, 12.534], [0.781, 1.437, 10.739], [9.069, 6.907, 8.314], [4.816, 9.271, 5.292], [3.318, 8.269, 15.158], [2.803, 6.006, 10.582], [6.25, 6.798, 11.608], [2.5, 8.381, 8.357], [2.096, 2.129, 6.692], [8.59, 2.023, 6.493], [3.356, 7.454, 11.07], [5.71, 4.23, 5.72], [5.738, 3.947, 8.984], [1.608, 3.988, 16.28], [1.105, 7.194, 19.963], [10.402, 10.013, 13.818], [8.653, 1.919, 11.149], [1.685, 7.072, 7.821], [0.053, 6.23, 6.083], [9.991, 10.393, 6.21], [1.025, 9.971, 6.435], [7.473, 7.52, 12.487], [6.66, 10.376, 8.671], [6.28, 5.552, 6.507], [3.852, 8.416, 7.475], [5.303, 1.534, 5.419], [3.381, 3.003, 6.267], [5.571, 2.79, 7.845], [1.128, 8.597, 5.607], [9.873, 9.946, 15.332], [5.718, 0.02, 5.866], [2.946, 6.941, 5.516], [1.191, 2.018, 19.793], [6.688, 7.082, 17.298], [6.812, 9.039, 23.005], [6.41, 7.848, 19.366], [3.529, 2.941, 19.94], [6.809, 3.792, 23.006], [3.445, 0.202, 18.824], [8.562, 3.466, 24.817], [8.562, 8.718, 24.818], [5.06, 4.907, 23.3], [7.918, 5.659, 16.313], [1.568, -0.127, 21.216], [10.283, 0.771, 20.643], [10.31, 9.04, 23.001], [1.568, 1.024, 24.764], [8.56, 10.155, 23.291], [1.758, 3.876, 19.177], [3.114, 1.087, 20.538], [8.882, 3.937, 15.875], [10.314, 1.066, 22.81], [5.062, 1.024, 24.764], [3.308, 3.794, 23.007], [1.089, 7.189, 14.46], [1.52, 9.729, 13.795], [5.062, 10.154, 23.292], [5.038, 0.066, 21.044], [1.559, 3.464, 24.824], [0.998, 8.266, 17.299], [8.435, 4.963, 21.192], [6.811, 6.317, 22.815], [3.31, 7.57, 24.396], [8.334, 2.919, 17.564], [3.31, 2.317, 24.392], [8.301, 3.697, 19.346], [10.311, 2.32, 24.392], [3.638, 7.964, 19.555], [10.25, 8.306, 18.881], [1.556, 8.717, 24.818], [1.561, 4.905, 23.299], [10.286, 5.912, 20.776], [10.258, 4.479, 19.327], [3.313, 1.07, 22.804], [7.019, 5.313, 18.933], [3.24, 6.41, 20.649], [5.057, 3.464, 24.82], [6.986, 6.445, 20.608], [5.035, 9.403, 19.042], [10.314, 3.789, 23.005], [8.554, 1.027, 24.762], [8.816, 2.148, 20.485], [1.567, 6.277, 24.768], [1.56, 10.156, 23.291], [8.968, 7.351, 20.369], [3.315, 6.32, 22.812], [3.309, 9.045, 23.01], [10.31, 6.316, 22.814], [8.563, 6.276, 24.77], [9.839, 5.245, 14.561], [6.978, 1.004, 20.59], [6.809, 1.067, 22.806], [5.062, 8.714, 24.818], [6.812, 7.568, 24.396], [3.227, 5.353, 18.967], [6.646, 0.143, 18.848], [10.311, 7.572, 24.394], [5.087, 5.664, 21.084], [1.675, 4.964, 21.149], [6.809, 2.319, 24.39], [8.563, 4.906, 23.297], [5.061, 6.274, 24.774], [6.46, 2.796, 19.808], [10.213, 10.265, 18.925], [10.131, 0.889, 13.068], [3.064, 7.136, 17.157], [1.373, 0.558, 16.998], [8.828, 7.607, 17.754], [5.022, 3.746, 18.172], [8.533, 10.26, 21.208], [2.363, 4.366, 14.903], [10.472, 3.377, 12.356], [1.322, 5.314, 17.178], [5.772, 5.501, 12.375], [5.323, 2.543, 16.521], [6.239, 2.23, 12.209], [5.015, 5.854, 16.979], [2.535, 3.122, 17.371], [4.885, 3.527, 13.933], [7.189, 0.693, 16.202], [1.105, 5.207, 13.1], [5.01, 8.543, 17.279], [8.081, 4.433, 12.469], [9.4, 7.438, 15.567]]}, "run_times": ["melt and quench of 2 cells with the learned potential PET-MAD, 64 runs (164 atoms): 2,105 to 6,146 s each on 4 vCPUs (AMD EPYC, Intel Xeon).", "r²SCAN relaxation, 128 runs (164 atoms): 163 to 2,644 s each on 16 vCPUs (AMD EPYC, Intel Xeon).", "HSE06 single point, 4 runs (164 atoms): 470 to 730 s each on 16 vCPUs (AMD EPYC, Intel Xeon)."]}